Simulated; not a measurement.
{"formula": "La2Pt3CuSb4", "space_group": "P-4m2", "property": "vacancy", "of": {"defect": "Pt vacancy", "charge": 0}, "method": {"name": "r²SCAN supercell, relaxed in a fixed cell", "program": "dft", "known_error": "In 25 pure metals the vacancy's energy was 0.3 eV from the measured one on average and up to 1.1 eV off; no alloy or metallic compound was checked, and of magnetic compounds only two oxides, whose O vacancies were 0.3 and 0.9 eV too high."}, "notes": ["An element's sites are numbered in the order in which the structure lists them.", "The values leave out spin–orbit coupling."], "values": {"formation_energy_with_its_atom_put_in_its_element_eV": null, "element_as": null, "change_of_net_moment_muB": null}, "structure": {"cell": {"a": 4.673, "c": 10.437}, "sites": [["La", "2g", 0, 0.5, 0.2377], ["Pt", "1a", 0, 0, 0], ["Pt", "2g", 0, 0.5, 0.6242], ["Cu", "1b", 0.5, 0.5, 0], ["Sb", "1c", 0.5, 0.5, 0.5], ["Sb", "1d", 0, 0, 0.5], ["Sb", "2g", 0, 0.5, 0.8752]], "relaxed_in": "r²SCAN", "starting_structure": "a calculated one from the Alexandria database"}, "ground_state": {"method": "r²SCAN", "program": "dft", "energy_above_hull_meV_per_atom": 66, "magnetic_order": "none"}, "notes_on_the_results": {"notes": ["Its energy isn't settled. The crystal itself has a lower form, into which the defect lets it relax. With the atom put back, the supercell of 50 atoms relaxes to 15 meV per atom under the crystal, or 0.75 eV in all. There Cu has moved furthest, by 0.37 Å, and to within 0.1 Å the space group is Pm. In a supercell of 50 atoms that repeats every 10.4 Å, the calculation gave 1.34 eV for the vacancy on Pt1, against fcc Pt (space group Fm-3m). The vacancy is set against the supercell relaxed without it, which lies 0.75 eV under the undistorted crystal. A lone vacancy's energy in this crystal may be very different, so nothing here counts as a value. A learned potential (PET-OMat) finds the crystal itself ready to distort, as DFT does, so DFT started from the undistorted crystal. Other minima weren't looked for, and one may be lower."]}, "run_times": {"this_property": ["The learned potential PET-OMat, relaxations of a supercell with a vacancy (49 atoms, 2 defect positions): 49 s on 16 vCPUs (AMD EPYC).", "r²SCAN relaxation in a fixed cell, 3 runs (18 k-points): from 84 s (50 atoms, 6 steps) to 4.2 min (49 atoms, 8 steps) on 16 vCPUs, summing to 7.3 min.", "r²SCAN single point, 7 runs: from 61 s (49 atoms, 18 k-points, spin-polarised) to 7.8 min (50 atoms, 144 k-points) on 16 vCPUs, summing to 25 min.", "r²SCAN single point, 2 runs (10 atoms): 58 s (90 k-points) and 5.6 min (720 k-points) on 4 vCPUs (Intel Xeon).", "Together these used 9.3 vCPU-hours.", "Its runs, timed or not, include those on the perfect crystal, but not any shared ones behind its element's energy."]}}